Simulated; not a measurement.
{"formula": "Hf3ZrO8", "space_group": "P-1", "property": "Seebeck coefficient against doping and temperature", "of": {"carriers": "electrons"}, "method": {"name": "Boltzmann equation at a constant relaxation time, on r²SCAN's bands with spin–orbit coupling", "program": "The DFT code and BoltzTraP2 26.3.1", "known_error": "In our only tests with gaps over 1 eV in r²SCAN, on three oxides and TiCoSb, whose gaps reach 2.2 eV, it fell short of all 14 measured coefficients, typically by a third. Our checks add no k-points between the lines that a note describes, so a value can occasionally be off by several times what they show, above all where many bands cross near an edge, as in a supercell."}, "notes": ["Each mass is that of one parabolic band with as many electrons and the same conductivity or Seebeck coefficient.", "The values without an axis are for grains of all orientations side by side. In so low a symmetry the axes are the conductivity's principal ones, which are found anew at each doping and temperature.", "While one sign of carrier conducts, the coefficient depends on how the relaxation time changes with energy, and not on its length. The second set of values has scattering in proportion to the density of states, which in doped crystals missed measurements by more, nearly always falling short, and sometimes had the wrong sign.", "Doping only moves the Fermi level in the static crystal's bands, which is crude at 10²¹ per cm³. Phonon drag and polarons are left out, and whether the crystal can be so doped or so heated isn't calculated.", "The remaining notes are on the crystal's structure and ground state.", "The gap in r²SCAN is typically 20 to 30% too narrow, by our tests."], "caution": "Some of these results are doubtful; see the notes after them.", "values": {"net_doping_per_cm3": [1e+18, 1e+19, 1e+20, 1e+21], "seebeck_coefficient_microvolt_per_K": {"300 K": [-596, -398, -209, -68], "600 K": [-691, -493, -298, -126], "900 K": [-745, -547, -350, -166]}, "seebeck_coefficient_with_scattering_by_density_of_states_microvolt_per_K": {"300 K": [-542, -345, -158, -30], "600 K": [-631, -433, -238, -73], "900 K": [-684, -486, -290, -110]}, "seebeck_coefficient_by_axis_microvolt_per_K": {"best conducting": {"300 K": [-600, -402, -213, -74], "600 K": [-697, -499, -304, -132], "900 K": [-751, -552, -356, -170]}, "second": {"300 K": [-585, -387, -197, null], "600 K": [-671, -473, -278, -105], "900 K": [-724, -526, -329, -147]}, "third": {"300 K": [-624, -426, -237, -88], "600 K": [-724, -526, -330, -146], "900 K": [-774, -576, -378, -188]}}, "conductivity_over_relaxation_time_1e18_per_ohm_m_s": {"300 K": [0.016, 0.16, 1.6, 13], "600 K": [0.014, 0.14, 1.4, 12], "900 K": [0.012, 0.12, 1.2, 10]}, "conductivity_over_relaxation_time_by_axis_1e18_per_ohm_m_s": {"best conducting": {"300 K": [0.025, 0.25, 2.4, 21], "600 K": [0.022, 0.22, 2.2, 20], "900 K": [0.019, 0.19, 1.9, 18]}, "second": {"300 K": [0.019, 0.19, 1.8, 12], "600 K": [0.015, 0.14, 1.4, 11], "900 K": [0.011, 0.11, 1.1, 9.0]}, "third": {"300 K": [0.0042, 0.042, 0.44, 5.1], "600 K": [0.0047, 0.047, 0.47, 4.8], "900 K": [0.0047, 0.047, 0.47, 4.5]}}, "fermi_level_above_the_conduction_band_bottom_eV": {"300 K": [-0.12, -0.06, 0.01, 0.14], "600 K": [-0.29, -0.17, -0.05, 0.12], "900 K": [-0.49, -0.31, -0.13, 0.08]}, "conductivity_mass_in_electron_masses": {"300 K": [1.8, 1.8, 1.8, 2.2], "600 K": [2.0, 2.0, 2.1, 2.4], "900 K": [2.4, 2.4, 2.4, 2.7]}, "seebeck_mass_in_electron_masses": {"300 K": [2.2, 2.2, 2.2, 2.3], "600 K": [2.3, 2.3, 2.3, 2.4], "900 K": [2.3, 2.3, 2.3, 2.4]}, "highest_power_factor_over_relaxation_time_1e10_W_per_m_K2_s": {"300 K": 7.8, "600 K": 19, "900 K": 29}, "doping_at_that_power_factor_per_cm3": {"300 K": 3e+20, "600 K": 7e+20, "900 K": 1e+21}, "seebeck_coefficient_at_that_power_factor_microvolt_per_K": {"300 K": -136, "600 K": -153, "900 K": -166}, "gap_of_these_bands_eV": 4.43}, "structure": {"cell": {"a": 5.124, "b": 5.304, "c": 10.385, "alpha": 89.94, "beta": 89.92, "gamma": 80.54}, "sites": [["Hf", "2i", 0.2232, 0.2082, 0.4791], ["Hf", "2i", 0.2236, 0.2084, 0.9794], ["Hf", "2i", 0.2244, 0.7089, 0.7712], ["Zr", "2i", 0.224, 0.7088, 0.2711], ["O", "2i", 0.0497, 0.9791, 0.1281], ["O", "2i", 0.0504, 0.4769, 0.1206], ["O", "2i", 0.0526, 0.9777, 0.6284], ["O", "2i", 0.0536, 0.4797, 0.6207], ["O", "2i", 0.4289, 0.3458, 0.8335], ["O", "2i", 0.4303, 0.342, 0.3333], ["O", "2i", 0.4306, 0.844, 0.4175], ["O", "2i", 0.4314, 0.8451, 0.9164]], "relaxed_in": "r²SCAN", "starting_structure": "an ordered model of a disordered alloy, made by putting other elements into a structure from the Materials Project or the Crystallography Open Database and relaxing it with the learned potential PET-OMat"}, "ground_state": {"method": "r²SCAN", "program": "dft", "energy_above_hull_meV_per_atom": 0, "magnetic_order": "none"}, "notes_on_the_results": {"notes": ["The bands have a gap of 4.43 eV, against a gap of 4.43 eV without spin–orbit coupling.", "Within 0.3 eV of their bottom, the conduction bands have minima at the zone-boundary point k = (0.5, 0, 0) (one valley), at a point near k = (−0.4, 0.31, 0.47) (2 valleys, 0.20 eV higher) and at the zone-boundary point k = (0.5, 0.5, 0) (one valley, 0.25 eV higher). Here k is in the reciprocal axes of the conventional cell. Valleys with a barrier of under 15 meV between them count as one. Where two bands cross, the interpolation can make the crossing look like a valley.", "The sums count the calculated bands' states within 1.2 eV of the band edges, with BoltzTraP2's limit on the Fermi function's argument (fd._FD_XMAX) set to 60. For the second set, our script finds the mean squared velocity at each energy in bins of 0.005 meV, on up to eight randomly shifted k-meshes.", "BoltzTraP2 interpolated the bands from 1,652 k-points that symmetry leaves distinct, and misses further points near the edges by about 1 meV. The crystal's lattice planes lie up to 10.4 Å apart, so each k-point near a band edge was put on a line of 16 across the zone, at right angles to those planes. As a check, the sums were repeated with lines of half as many, and with a Fourier series that is smoother from one line to the next, each time with other random shifts. That changes the given tables of Seebeck coefficients and conductivities by 4% or less, with a coefficient's size taken as at least 86 μV/K and at most 500. Any that it changes by over 5%, or doesn't give, is null, as is an axis's coefficient wherever its conductivity is. So is any mass or power factor that rests on one, or itself changes by over 10%, or whose best doping isn't settled.", "The highest power factor is sought among the dopings of 10¹⁷ to 10²¹ per cm³ that give the coefficient the carriers' own sign, and leave the Fermi level within 0.5 eV of the gap. At 900 K it is still rising at one of those limits."]}, "run_times": {"this_property": ["r²SCAN+SOC single point with band energies, 13 runs (24 atoms, 40 k-points): from 71 s (bands at 98 k-points) to 14 min (bands at 146 k-points) on 16 vCPUs, summing to 50 min.", "BoltzTraP2, band interpolation and Boltzmann transport, 3 runs (24 atoms, 19 bands): from 25 s (828 irreducible k-points) to 74 s (1,652 irreducible k-points) on 4 vCPUs (AMD EPYC), summing to 2.7 min.", "BoltzTraP2, band interpolation and search for valleys (24 atoms, 19 bands, 338 irreducible k-points): 3 s on 4 vCPUs (AMD EPYC).", "Together these used 14 vCPU-hours."]}}